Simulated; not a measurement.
{"formula": "C12H14Cl2N2O8", "space_group": "P-1", "property": "electric field gradients and quadrupole couplings", "method": {"name": "r²SCAN+rVV10", "program": "dft", "known_error": "In our tests on 74 crystals, 83 quadrupole couplings of various elements lay typically 10% from the measured ones, and within 25% four times in five, though small ones can be far off."}, "notes": ["The gradients are for atoms at rest. Vzz is the tensor's principal value of largest size. A coupling is the size of eQVzz/h, for the isotope's tabulated quadrupole moment Q (Stone, IAEA, INDC(NDS)-0833, 2021). A site's number counts its element's sites in the structure's order.", "Our tests had no ²H, and no ¹⁴N in a molecule. Where water or a CH₃, NH₃ or NH₄ group turns, a measured coupling is an average, and can be far smaller.", "The remaining notes are on the crystal's structure and ground state.", "In a crystal of molecules, the gap in r²SCAN+rVV10 was typically 35 to 45% narrower than by G₀W₀ in our tests."], "structure": {"cell": {"a": 6.059, "b": 6.519, "c": 9.696, "alpha": 98.15, "beta": 95.5, "gamma": 99.54}, "sites": [["C", "2i", 0.0437, 0.1175, 0.0255], ["C", "2i", 0.0532, 0.7483, 0.55], ["C", "2i", 0.1387, 0.1781, 0.4122], ["C", "2i", 0.1651, 0.1366, 0.2724], ["C", "2i", 0.1773, 0.7573, 0.7929], ["C", "2i", 0.2117, 0.7153, 0.6539], ["H", "2i", 0.0469, 0.7876, 0.0352], ["H", "2i", 0.0788, 0.7173, 0.4406], ["H", "2i", 0.2231, 0.1585, 0.018], ["H", "2i", 0.2673, 0.1525, 0.4901], ["H", "2i", 0.2927, 0.7338, 0.8791], ["H", "2i", 0.3068, 0.0753, 0.2341], ["H", "2i", 0.3608, 0.6543, 0.6284], ["O", "2i", 0.2392, 0.2683, 0.7588], ["O", "2i", 0.4194, 0.4914, 0.1589], ["O", "2i", 0.4268, 0.7768, 0.3412], ["O", "2i", 0.4639, 0.8404, 0.1093], ["N", "2i", 0.0087, 0.1691, 0.1734], ["Cl", "2i", 0.4819, 0.2912, 0.7872]], "relaxed_in": "r²SCAN+rVV10", "starting_structure": "a measured one from the Crystallography Open Database"}, "values": {"sites": {"C1": {"Vzz_1e21_V_per_m2": 3.91, "asymmetry": 0.49}, "C2": {"Vzz_1e21_V_per_m2": 4.55, "asymmetry": 0.1}, "C3": {"Vzz_1e21_V_per_m2": 3.28, "asymmetry": 0.22}, "C4": {"Vzz_1e21_V_per_m2": -3.64, "asymmetry": 0.62}, "C5": {"Vzz_1e21_V_per_m2": -3.67, "asymmetry": 0.65}, "C6": {"Vzz_1e21_V_per_m2": 3.04, "asymmetry": 0.16}, "H1": {"Vzz_1e21_V_per_m2": 2.67, "asymmetry": 0.1, "isotope": "2H", "quadrupole_coupling_size_MHz": 0.185, "highest_NQR_line_MHz": 0.143}, "H2": {"Vzz_1e21_V_per_m2": 2.77, "asymmetry": 0.02, "isotope": "2H", "quadrupole_coupling_size_MHz": 0.192, "highest_NQR_line_MHz": 0.145}, "H3": {"Vzz_1e21_V_per_m2": 2.61, "asymmetry": 0.08, "isotope": "2H", "quadrupole_coupling_size_MHz": 0.18, "highest_NQR_line_MHz": 0.139}, "H4": {"Vzz_1e21_V_per_m2": 2.75, "asymmetry": 0.05, "isotope": "2H", "quadrupole_coupling_size_MHz": 0.19, "highest_NQR_line_MHz": 0.145}, "H5": {"Vzz_1e21_V_per_m2": 2.67, "asymmetry": 0.09, "isotope": "2H", "quadrupole_coupling_size_MHz": 0.185, "highest_NQR_line_MHz": 0.142}, "H6": {"Vzz_1e21_V_per_m2": 2.71, "asymmetry": 0.09, "isotope": "2H", "quadrupole_coupling_size_MHz": 0.187, "highest_NQR_line_MHz": 0.145}, "H7": {"Vzz_1e21_V_per_m2": 2.87, "asymmetry": 0.05, "isotope": "2H", "quadrupole_coupling_size_MHz": 0.199, "highest_NQR_line_MHz": 0.151}, "O1": {"Vzz_1e21_V_per_m2": 19.6, "asymmetry": 0.01, "isotope": "17O", "quadrupole_coupling_size_MHz": 12.1, "highest_NQR_line_MHz": 3.64}, "O2": {"Vzz_1e21_V_per_m2": 19.5, "asymmetry": 0.03, "isotope": "17O", "quadrupole_coupling_size_MHz": 12.1, "highest_NQR_line_MHz": 3.62}, "O3": {"Vzz_1e21_V_per_m2": 19.6, "asymmetry": 0.01, "isotope": "17O", "quadrupole_coupling_size_MHz": 12.1, "highest_NQR_line_MHz": 3.64}, "O4": {"Vzz_1e21_V_per_m2": 19.7, "asymmetry": 0.0, "isotope": "17O", "quadrupole_coupling_size_MHz": 12.2, "highest_NQR_line_MHz": 3.66}, "N": {"Vzz_1e21_V_per_m2": -2.26, "asymmetry": 0.22, "isotope": "14N", "quadrupole_coupling_size_MHz": 1.12, "highest_NQR_line_MHz": 0.902}, "Cl": {"Vzz_1e21_V_per_m2": 0.38, "asymmetry": 0.54, "Vzz_axis": "towards a neighbouring O", "isotope": "35Cl", "quadrupole_coupling_size_MHz": 0.755, "highest_NQR_line_MHz": 0.396}}}, "ground_state": {"method": "r²SCAN+rVV10", "program": "dft", "energy_above_hull_meV_per_atom": 636, "magnetic_order": "none"}, "notes_on_the_results": {"notes": ["By Löwdin's projections, Cl's p orbital along the axis of Vzz holds 1.01 electrons, and the two across it 1.01 each on average. These counts move charge from anions to cations, so they compare only between sites with like neighbours, and to about 0.03 electron. In our tests an imbalance of under 0.2 electron followed the gradient poorly."]}, "run_times": {"this_property": ["r²SCAN+rVV10 single point with electric field gradients (38 atoms, 120 k-points): 21 s on 16 vCPUs (Intel Xeon).", "r²SCAN+rVV10 single point (38 atoms, 120 k-points): 16 s on 16 vCPUs (AMD EPYC).", "Together these used 9.9 vCPU-minutes."]}}